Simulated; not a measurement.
{"formula": "CuMn3(PO4)4", "space_group": "Pm", "property": "surface energy and work function", "of": {"face": "(0 0 1)", "terminations": ["O, with P at 1.52 Å, O at 1.78 Å, 2 O at 2.20 Å and Cu at 2.72 Å beneath it as cut", "O, with P at 1.48 Å, O at 1.76 Å, 2 O at 2.20 Å and Mn at 2.70 Å beneath it as cut"]}, "method": {"name": "r²SCAN on a slab", "program": "dft", "known_error": "In our r²SCAN tests on four faces of Fe and Ni, work functions were 0.25 to 1.0 eV too low, and Fe's mean surface energy matched measurement; other magnets' are untested."}, "notes": ["The slab was started in the crystal's magnetic order, and no other was tried at the face.", "The surface stress is rough: in our test on one face of a metal, it went from 0.8 to 1.9 N/m with the mesh and the thickness.", "The moments are sizes, for each element's outermost atoms, however deep those lie. Each is within a sphere whose radius is about 0.4 of its atom's shortest bond, so a change in that bond at the face changes the value by that alone.", "The cut isn't flat, but goes round some atoms.", "The cut breaks 3.6 Cu–O (1.89 Å) and 3.6 Mn–O (1.87 Å) bonds per nm², for the two new faces together.", "The slab's two sides differ, so its energy and stress are their means, and any pair of numbers is in the order of the terminations.", "The slab's atoms weren't shaken in DFT, so any distortion that orders the orbitals at the face may have been missed. In our tests with a U on six faces whose ions have a choice of orbitals, shaking lowered two surface energies, by 12 and 23%.", "The slab is bare and stoichiometric. A learned potential (PET-OMat) chose its cut and starting positions, from which r²SCAN relaxed it, with its middle held. A reconstruction may have been missed, and no other thickness was tried.", "The remaining notes are on the crystal's structure and ground state.", "r²SCAN binds monovalent Cu in oxides too weakly against divalent Cu and the metal, by about 0.1 eV for each Cu atom in our test against measurement. So it makes Cu₂O unstable against CuO and Cu, though the real one is stable.", "Without a U, r²SCAN can turn an insulating oxide or halide with moments into a metal.", "r²SCAN can give a metal moments that are too large, or that the real one lacks, and can choose the wrong order."], "caution": "Some of these results are doubtful; see the notes after them.", "structure": {"cell": {"a": 4.747, "b": 5.811, "c": 9.604, "beta": 90.53}, "sites": [["Cu", "1a", -0.0057, 0, 0.011], ["Mn", "1a", 0.342, 0, 0.5073], ["Mn", "1b", 0.4745, 0.5, 0.0668], ["Mn", "1b", 0.8356, 0.5, 0.5697], ["P", "1a", 0.5095, 0, 0.1968], ["P", "1a", 0.8096, 0, 0.6969], ["P", "1b", 0.3026, 0.5, 0.3807], ["P", "1b", 1.0288, 0.5, 0.886], ["O", "1a", 0.1255, 0, 0.6677], ["O", "1a", 0.1928, 0, 0.18], ["O", "1a", 0.5772, 0, 0.3543], ["O", "1a", 0.7592, 0, 0.8509], ["O", "1b", 0.0684, 0.5, 0.7281], ["O", "1b", 0.2454, 0.5, 0.2242], ["O", "1b", 0.6204, 0.5, 0.4067], ["O", "1b", 0.7134, 0.5, 0.9134], ["O", "2c", 0.1912, 0.2983, 0.9568], ["O", "2c", 0.1549, 0.2944, 0.4537], ["O", "2c", 0.6543, 0.2116, 0.1271], ["O", "2c", 0.6569, 0.2051, 0.6216]], "relaxed_in": "r²SCAN", "starting_structure": "a calculated one from the Materials Project", "slab": {"atoms": 48, "thickness_A": 19.2, "surface_cell": {"a": 4.75, "b": 5.81, "gamma": 90.0}}}, "values": {"mean_surface_energy_J_per_m2": 1.13, "work_function_eV": [8.82, 9.19], "mean_tensile_surface_stress_averaged_over_directions_N_per_m": 1.6, "outer_atoms_move_out_from_slab_middle_A": [{"O": 0.03}, {"O": 0.09}], "moment_within_spheres_of_topmost_atoms_μB": [{"Cu": 0.65, "Mn": 2.72}, {"Cu": 0.77, "Mn": 3.45}], "their_moment_within_spheres_in_the_crystal_μB": [{"Cu": 0.77, "Mn": 2.88}, {"Cu": 0.77, "Mn": 3.19}]}, "ground_state": {"method": "r²SCAN", "program": "dft", "energy_above_hull_meV_per_atom": 36, "magnetic_order": "antiferromagnetic", "kind_of_order_is_decided_in_this_method": false}, "notes_on_the_results": {"notes": ["The work function lies outside the usual range, so it may be wrong.", "In r²SCAN+U (U = 1.7 eV on Mn) the crystal is a metal. Here it's relaxed and cut without the U, which our slabs keep only for closed shells, or for magnets with a clear gap. The slab's d or f electrons may still have settled in other orbitals than the crystal's, which isn't checked directly.", "Another cut of this face gives 1.22 J/m², as the mean of its two sides.", "The remaining notes are on the crystal's structure and ground state.", "The magnetic order is undecided, since the lowest states are too close to rank with confidence."]}, "run_times": {"this_property": ["The learned potential PET-OMat, first guess at the structure, which DFT may not use (48 atoms): 16 s on 4 vCPUs (AMD EPYC).", "The learned potential PET-OMat, screening and relaxations of candidate slabs, 5 runs: from 8 s (at most 96 atoms) to 9.0 min (at most 96 atoms, 1 face) on 16 vCPUs, summing to 28 min.", "r²SCAN relaxation in a fixed cell, 4 runs (spin-polarised, cell with vacuum): from 6.6 min (48 atoms, 56 k-points, 7 steps) to 32 min (144 atoms, 16 k-points, 8 steps) on 16 vCPUs (Intel Xeon), summing to 66 min.", "r²SCAN single point, 6 runs (spin-polarised): from 3.6 min (48 atoms, 120 k-points, cell with vacuum) to 9.7 min (48 atoms, 504 k-points) on 16 vCPUs (Intel Xeon), summing to 46 min.", "r²SCAN single point (144 atoms, 36 k-points, spin-polarised, cell with vacuum): 16 min on 32 vCPUs (Intel Xeon).", "Together these used 46 vCPU-hours.", "These runs were for 4 cuts of its faces together."]}}